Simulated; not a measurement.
{"formula": "Y2MgRu5Si2", "space_group": "P4/mbm", "property": "electric field gradients and quadrupole couplings", "method": {"name": "r²SCAN", "program": "dft", "known_error": "In our tests on 74 crystals, 83 quadrupole couplings of various elements lay typically 10% from the measured ones, and within 25% four times in five, though small ones can be far off."}, "notes": ["The gradients are for atoms at rest. Vzz is the tensor's principal value of largest size. A coupling is the size of eQVzz/h, for the isotope's tabulated quadrupole moment Q (Stone, IAEA, INDC(NDS)-0833, 2021). A site's number counts its element's sites in the structure's order."], "caution": "Some of these results are doubtful; see the notes after them.", "values": {"sites": {"Y": {"Vzz_1e21_V_per_m2": 9.21, "asymmetry": 0.46}, "Mg": {"Vzz_1e21_V_per_m2": -0.23, "asymmetry": 0.0, "Vzz_axis": "along c", "isotope": "25Mg", "quadrupole_coupling_size_MHz": 1.09, "highest_NQR_line_MHz": 0.326}, "Ru1": {"Vzz_1e21_V_per_m2": -6.4, "asymmetry": 0.71, "isotope": "101Ru", "quadrupole_coupling_size_MHz": 71.2, "highest_NQR_line_MHz": 19.7}, "Ru2": {"Vzz_1e21_V_per_m2": null}, "Si": {"Vzz_1e21_V_per_m2": 1.0, "asymmetry": 0.46}}}, "structure": {"cell": {"a": 9.953, "c": 3.279}, "sites": [["Y", "4g", 0.1728, 0.6728, 0], ["Mg", "2a", 0, 0, 0], ["Ru", "2c", 0, 0.5, 0.5], ["Ru", "8j", 0.0696, 0.2127, 0.5], ["Si", "4g", 0.3728, 0.8728, 0]], "relaxed_in": "r²SCAN", "starting_structure": "a calculated one from the Alexandria database"}, "ground_state": {"method": "r²SCAN", "program": "dft", "energy_above_hull_meV_per_atom": 71, "magnetic_order": "none"}, "notes_on_the_results": {"notes": ["In 10²¹ V/m², Vzz comes out as +1.25 (asymmetry 0.33) at Ru2. That isn't given as a value, since it changes much with the k-points.", "At Mg, a coarser mesh of k-points changes the gradient by 6%.", "At Y, Ru1 and Si, a coarser mesh of k-points may change the gradient by up to a quarter, or by 0.04 × 10²¹ V/m² where it is small."]}, "run_times": {"this_property": ["r²SCAN single point with electric field gradients, 2 runs (20 atoms): 11 s (288 k-points) and 21 s (600 k-points) on 16 vCPUs."]}}